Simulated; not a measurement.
{"formula": "NaMnF3", "space_group": "R3c", "property": "magnetic ordering temperature, exchange couplings and magnons", "method": {"name": "r²SCAN+U (U = 1.7 eV on Mn) fit to collinear orders' energies, with a classical Monte Carlo", "program": "The DFT code and UppASD 6.0.2", "known_error": "On oxides and fluorides with a U it was mostly too low, and came within a quarter of the measured ordering temperature for 7 of 9 in our first test but only 1 of 11 in a second, where it gave 0.1 to 2 times the measured one, and it was far too high for a ferromagnetic iodide."}, "notes": ["The couplings are from the energies of collinear orders, with the relaxed crystal held. 12 runs were made, in cells of up to 20 atoms. The k-meshes have 32 to 64 points.", "The magnons are from linear spin-wave theory without anisotropy.", "The Curie–Weiss temperature is much rougher than an ordering temperature, and can have the wrong sign where couplings compete.", "A coupling's neighbours are the number of such pairs that an atom of its first site has, on average.", "With the same couplings, quantum spins S would have mean-field and Curie–Weiss temperatures (S + 1)/S times as large as these classical ones.", "With a U the couplings and magnons may still be too strong. Classical spins order too low, which can hide that in the temperature.", "The remaining notes are on the crystal's structure and ground state.", "In our tests on five chlorides and bromides, the gap in r²SCAN with a U was up to 1.5 eV too narrow. We have tested no fluoride, whose gap may be several eV too narrow.", "r²SCAN+U can choose the wrong magnetic order, or give one to a crystal that really has none."], "structure": {"cell": {"a": 5.587, "c": 14.459}, "sites": [["Na", "6a", 0, 0, 0], ["Mn", "6a", 0, 0, 0.2147], ["F", "18b", 0.0593, 0.353, 0.2852]], "relaxed_in": "r²SCAN+U (U = 1.7 eV on Mn)", "starting_structure": "a calculated one from the Open Quantum Materials Database"}, "values": {"neel_temperature_K": 58, "mean_field_temperature_K": 81, "curie_weiss_temperature_K": -81, "model_keeps_the_order": true, "magnon_bandwidth_meV": 8.3, "fastest_magnon_speed_km_per_s": 3.0, "mean_spins_with_what_they_induce_μB": {"Mn": 5.0}, "chief_couplings": [{"pair": "Mn–Mn", "distance_Å": 4.03, "neighbours": 6, "spins": "opposed", "J_meV": -3.49}, {"pair": "Mn–Mn", "distance_Å": 5.59, "neighbours": 6, "spins": "parallel", "J_meV": 0.01}, {"pair": "Mn–Mn", "distance_Å": 5.8, "neighbours": 6, "spins": "parallel", "J_meV": -0.01}, {"pair": "Mn–Mn", "distance_Å": 8.05, "neighbours": 6, "spins": "parallel", "J_meV": -0.01}]}, "measured": ["Measured on NaMnF3 (Pnma): Curie-Weiss temperature -117 K.", "Measured on NaMnF3 (distorted perovskite, Pnma): Curie-Weiss temperature -117 K (from high-temperature susceptibility).", "Measured on NaMnF3 (Pnma): Néel temperature 66.2 K.", "Measured on NaMnF3 (Pnma): Néel temperature 60 K (neutron scattering).", "Measured on NaMnF3 (orthorhombic perovskite, Pnma): Néel temperature 66.7 K (canted antiferromagnet)."], "ground_state": {"method": "r²SCAN+U", "program": "dft", "energy_above_hull_meV_per_atom": 0, "magnetic_order": "antiferromagnetic"}, "notes_on_the_results": {"notes": ["They are fitted to E = −Σ J e·e over pairs of unit vectors, so a positive J favours parallel spins. There are 5 couplings, out to 8.1 Å, which take in those of longer bonds. Of the couplings, 1 is too small to tell from none, and taken as none. The fit has no separate term for one bond within that reach, at 7.23 Å, so its coupling is either missing or taken in by others. The fit misses the energies by 0.01 meV per spin, where those energies span 21 meV per spin.", "All of one atom's couplings add up to: Mn +20.8 meV. In such a sum each counts as positive where it favours this order. In the model, parallel spins lie 21 meV per spin above this order, with the structure held.", "In the model this order is stable against every small turn, so no spiral, canting or other order lies lower."]}, "run_times": {"this_property": ["r²SCAN+U single point, 9 runs (spin-polarised): from 8 s (10 atoms, 4×4×4 k-mesh) to 33 s (20 atoms, 36 k-points) on 4 vCPUs, summing to 2.8 min.", "r²SCAN+U single point, 3 runs (20 atoms, spin-polarised): from 8 s (32 k-points) to 12 s (36 k-points) on 16 vCPUs (Intel Xeon), summing to 31 s.", "UppASD, classical Heisenberg Monte Carlo temperature scan with the model's ground state and spin waves (2 spins and 24 couplings per cell, supercells of some thousands of spins): 26 s on 16 vCPUs (AMD EPYC).", "Together these used 26 vCPU-minutes."]}}